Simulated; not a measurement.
{"formula": "YbVO3", "space_group": "P-1", "property": "relaxed structure and formation energy", "method": {"name": "r²SCAN+U (U = 1 eV on V)", "program": "our DFT code", "known_error": "On oxides and halides with a U in our tests, it missed measured formation enthalpies by 0.03 eV per atom and volumes by 1% on average."}, "notes": ["A learned potential took the relaxation's first steps, and DFT finished it. No distortion of lower symmetry was looked for, except any that an order of spins or orbitals brings, so the crystal may be unstable against one.", "The values with spin–orbit coupling rest on a further run, with no atom moved and the spins started along c. All the others leave it out. In our tests on six compounds, our DFT code and VASP differed by 0.01 eV per atom on average in the coupling's effect on the formation energy.", "The hull is built from a list of measured and predicted phases of these elements, in the same method. Most of those were relaxed by a learned potential and then loosely by DFT, which in a few left the potential's cell as it was.", "The energies of the metals with a U, and of O₂, F₂ and Cl₂, each have a shift that is fitted to measured formation enthalpies.", "A label such as Yb1 counts that element's sites, in the structure's order.", "The formation energy is relative to fcc Yb, V's fitted energy and O₂'s fitted energy.", "r²SCAN binds trivalent Yb too weakly, by about 0.6 eV for each Yb atom beyond its usual error, and divalent YbCl₂ by 0.4, in our tests against measurement. It also puts Yb's filled 4f levels too high, which narrows the gap of a compound of divalent Yb or closes it.", "r²SCAN+U can choose the wrong magnetic order, or give one to a crystal that really has none.", "With a U, an order of the d orbitals can distort a crystal far more than it really does."], "caution": "Some of these results are doubtful; see the notes after them.", "values": {"formation_energy_eV_per_atom": -3.103, "energy_above_hull_meV_per_atom": 0, "band_gap_eV": 0.0, "states_at_fermi_level_per_eV_per_atom": 0.62, "unenhanced_sommerfeld_coefficient_mJ_per_K2_per_mol_of_atoms": 1.47, "density_g_per_cm3": 8.25, "volume_Å3_per_atom": 10.95, "magnetic_order": "ferrimagnetic", "kind_of_order_is_decided_in_this_method": true, "net_moment_μB_per_formula_unit": 1.0, "formation_energy_with_spin_orbit_eV_per_atom": -3.119, "band_gap_with_spin_orbit_eV": 0.0, "states_at_fermi_level_with_spin_orbit_per_eV_per_atom": 0.67, "dimensions_of_bonding": 3, "is_polar": false, "nearest_neighbours_Å": {"V–O": 1.91, "Yb–O": 2.23}, "neighbours": {"Yb1 and Yb2": "8 O at 2.23 to 2.71 Å [1 more O at 3.13 to 3.14 Å]", "V1, V2 and V3": "6 O at 1.96 to 2.07 Å [VO₆ octahedron, angles 87 to 93°]", "V4": "6 O (2 at 1.91 and 4 at 1.99 Å) [VO₆ octahedron]", "O1 and O6": "2 V at 1.96 to 2.02 Å (144 to 146° apart) and 2 Yb at 2.23 to 2.31 Å", "O2, O3, O4 and O5": "2 V at 1.91 to 2.07 Å and 3 Yb at 2.26 to 2.71 Å"}, "shortest_distances_of_other_pairs_Å": {"Yb–V": 3.03, "Yb–Yb": 3.67, "V–V": 3.78}, "lowest_mixture_of_other_formulas": [{"formula": "Yb2V3O8", "space_group": "C2/m", "share_of_atoms": 0.52, "formation_energy_eV_per_atom": -2.955, "structure_is_by_analogy": true}, {"formula": "Yb3V2O7", "space_group": "Cmc2_1", "share_of_atoms": 0.48, "formation_energy_eV_per_atom": -3.169, "structure_is_by_analogy": true}], "energy_above_that_mixture_meV_per_atom": -45}, "measured": ["Measured at an unlisted temperature, in space group Pnma: a = 5.566 Å, b = 7.545 Å and c = 5.232 Å (Muñoz et al., Journal of Materials Chemistry 13, 1234, 2003; COD 7222342). The relaxed volume is 0.3% smaller. The relaxed crystal is less symmetric than the measured one: its cell's shape differs by strains of up to 0.8%, and its atoms are displaced by up to 0.11 Å.", "The measured magnetic order of its V atoms is antiferromagnetic, in a G-type pattern, at 1.5 K, by neutron diffraction, on a polycrystal (Muñoz et al., Journal of Materials Chemistry, 2003).", "The measured Néel temperature of its V atoms is 104 K, by diffraction, heat capacity and magnetisation, on a polycrystal (Muñoz et al., Journal of Materials Chemistry, 2003).", "A real order can be non-collinear, or repeat over a longer distance than any of the few arrangements that are calculated.", "Measured on YbVO3 (Pnma): volume 10.99 Å³/atom (diffraction)."], "structure": {"cell": {"a": 5.241, "b": 5.525, "c": 7.566, "alpha": 90, "beta": 90.54, "gamma": 90.42}, "sites": [["Yb", "2i", 0.0168, 0.4324, 0.2456], ["Yb", "2i", 0.4791, 0.9338, 0.2499], ["V", "1a", 0, 0, 0], ["V", "1b", 0, 0, 0.5], ["V", "1e", 0.5, 0.5, 0], ["V", "1h", 0.5, 0.5, 0.5], ["O", "2i", 0.1092, 0.9623, 0.7466], ["O", "2i", 0.1903, 0.7036, 0.0563], ["O", "2i", 0.2076, 0.6915, 0.4466], ["O", "2i", 0.3042, 0.2003, 0.0539], ["O", "2i", 0.3039, 0.1996, 0.4448], ["O", "2i", 0.3954, 0.4652, 0.7513]], "relaxed_in": "r²SCAN+U (U = 1 eV on V)", "before_relaxation": {"source": "a measured one from the Crystallography Open Database", "space_group": "Pnma", "cell": {"a": 5.566, "b": 7.545, "c": 5.232}, "sites": [["Yb", "4c", 0.0705, 0.25, 0.4797], ["V", "4a", 0, 0, 0], ["O", "4c", 0.4552, 0.25, 0.6172], ["O", "8d", 0.1935, 0.5593, 0.6882]]}}, "notes_on_the_results": {"notes": ["The states at the Fermi level are averaged over about 0.1 eV. Its bands overlap so little that this average may be what gives it most of them, so they and the Sommerfeld coefficient are only rough.", "The crystal's relaxation began in space group Pnma with 20 atoms in the primitive cell, and didn't keep that symmetry.", "Through its 8 O, each Yb shares faces with 2 V, edges with 4 Yb and 4 V, and corners with 6 Yb and 2 V. Through its 6 O, each V shares faces with 2 Yb, edges with 4 Yb, and corners with 2 Yb and 6 V (V–O–V 144 to 148°).", "Another structure of this formula, a measured one (COD 7222342) in space group Pnma, lies 5 meV per atom above the crystal, which counts as a tie, and has nearly the same volume.", "Occupations of the d shells' natural orbitals, out of 1 for each spin, with U = 1 eV on V: V1, majority 0.95, 0.78, 0.30, 0.26, 0.21 and minority 0.25, 0.23, 0.12, 0.10, 0.09; V3, majority 0.95, 0.81, 0.30, 0.25, 0.21 and minority 0.24, 0.22, 0.12, 0.10, 0.08; V4, majority 0.97, 0.45, 0.35, 0.28, 0.26 and minority 0.28, 0.25, 0.14 × 2, 0.10; V2, majority 0.93, 0.91, 0.30, 0.22, 0.20 and minority 0.24, 0.20, 0.12, 0.09, 0.08.", "The electrons with a U may settle in several states, and this is the lowest that a search found in this cell. The orbitals with a U have less symmetry than the starting structure, and the atoms were free to follow.", "Any gap is under 0.05 eV, as the valence and conduction bands touch or nearly do.", "The crystal comes out as a metal with its U, which suits insulators: a U favours moments, and an order of charges or orbitals that would open a gap can be missed."]}, "run_times": {"relaxation_and_ground_state": ["Our DFT code, r²SCAN+U single point, 3 runs (20 atoms, spin-polarised): from 45 s (24 k-points, light settings) to 21 min (54 k-points) on 4 vCPUs, summing to 23 min.", "Our DFT code, r²SCAN+U single point, 66 runs: from 37 s (20 atoms, 120 k-points, light settings) to 2.0 h (40 atoms, 72 k-points, spin-polarised, light settings) on 16 vCPUs, summing to 19 h.", "Our DFT code, r²SCAN+U single point, 2 runs (20 atoms, 48 k-points, spin-polarised): 78 to 93 s each on one H100 GPU.", "Our DFT code, r²SCAN+U search for the lowest filling of the orbitals, 3 runs (20 atoms, spin-polarised, light settings): from 2.3 min (12 k-points) to 50 min (18 k-points) on 4 vCPUs (Intel Xeon), summing to 61 min.", "Our DFT code, r²SCAN+U single point, with its SCF unconverged, 3 runs (20 atoms, spin-polarised): from 3.1 min (54 k-points) to 5.8 min (48 k-points) on 4 vCPUs, summing to 14 min.", "Our DFT code, r²SCAN+U single point, with its SCF unconverged, 8 runs (spin-polarised): from 48 s (20 atoms, 48 k-points) to 2.8 h (40 atoms, 72 k-points, light settings) on 16 vCPUs (AMD EPYC), summing to 3.9 h.", "Our DFT code, r²SCAN+U relaxation, with its SCF unconverged, 3 runs (spin-polarised): from 3.6 min (20 atoms, 180 k-points) to 4.9 min (40 atoms, 90 k-points) on 16 vCPUs, summing to 13 min.", "Our DFT code, r²SCAN+U relaxation, with its SCF unconverged, 2 runs (20 atoms, 400 k-points, spin-polarised): 93 to 96 s each on one H100 GPU.", "Our DFT code, r²SCAN+U relaxation, with its SCF unconverged (40 atoms, 200 k-points, spin-polarised): 7.0 min on 32 vCPUs (AMD EPYC).", "Our DFT code, r²SCAN+U relaxation, 4 runs (20 atoms, spin-polarised): from 72 s (180 k-points, 2 steps) to 44 min (200 k-points, 15 steps) on one H100 GPU, summing to 65 min.", "Our DFT code, r²SCAN+U relaxation, 2 runs (20 atoms, 180 k-points, spin-polarised): 7.0 min (2 steps) and 11 min (7 steps) on 16 vCPUs (AMD EPYC).", "Our DFT code, r²SCAN+U relaxation, 4 runs (spin-polarised): from 17 min (20 atoms, 400 k-points, 2 steps) to 2.4 h (40 atoms, 90 k-points, 12 steps) on 32 vCPUs, summing to 6.3 h.", "Our DFT code, r²SCAN+U single point with band energies, 3 runs (20 atoms, 400 k-points, spin-polarised): from 7.3 min (bands at 256 k-points) to 14 min (bands at 22 k-points) on one H100 GPU, summing to 35 min.", "Our DFT code, r²SCAN+U single point with band energies, with its SCF unconverged, 2 runs (20 atoms, 400 k-points, spin-polarised): 6.5 min (bands at 255 k-points) and 7.2 min (bands at 22 k-points) on 16 vCPUs (AMD EPYC).", "Our DFT code, r²SCAN+U single point with density of states, with its SCF unconverged (20 atoms, 96 k-points, 768-point k-mesh for the density of states, spin-polarised): 3.0 min on 16 vCPUs (AMD EPYC).", "Our DFT code, r²SCAN+U single point with density of states (20 atoms, 96 k-points, 768-point k-mesh for the density of states, spin-polarised): 7.6 min on 16 vCPUs (AMD EPYC).", "Our DFT code, r²SCAN+U+SOC single point with density of states, with its SCF unconverged (20 atoms, 96 k-points, 768-point k-mesh for the density of states): 12 min on 16 vCPUs (AMD EPYC).", "Our DFT code, r²SCAN+U+SOC single point with density of states (20 atoms, 96 k-points, 768-point k-mesh for the density of states): 29 min on 32 vCPUs (AMD EPYC).", "Together these used 609 vCPU-hours and 1.8 h of an H100."]}}